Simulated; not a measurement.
{"formula": "Ti2MnFePt2Ga2", "space_group": "P-4m2", "property": "relaxed structure and formation energy", "method": {"name": "r²SCAN", "program": "dft", "known_error": "On magnetic metals in our tests, it missed measured formation enthalpies by 0.08 eV per atom and volumes by 2% on average. Its competing phases and elements may have used any of our builds. Put on one zero, their energies agreed within 0.13 meV per atom in nine of ten, but about one magnetic run in fifty ended in another state."}, "notes": ["A learned potential took the relaxation's first steps, and DFT finished it. No distortion of lower symmetry was looked for, except any that an order of spins or orbitals brings, so the crystal may be unstable against one.", "The values with spin–orbit coupling rest on a further run, with no atom moved and the spins started along c. All the others leave it out.", "The hull is built from a list of measured and predicted phases of these elements, in the same method. Most of those were relaxed by a learned potential and then loosely by DFT, which in a few left the potential's cell as it was.", "In our tests the cohesive energies of 22 transition metals missed by 0.4 eV per atom on average, and a compound carries its elements' errors in proportion.", "The states at the Fermi level are averaged over about 0.1 eV.", "A label such as Pt1 counts that element's sites, in the structure's order.", "Our list of phases has no other structure of this formula, so none was compared.", "r²SCAN puts the magnetic metals Cr, Fe and Co too low in energy beside many of their compounds, so one that has been made can seem unstable, most of all where that element is among its competing phases. In our tests, the formation energies of CoSb, Co₂P, Zr₂Co, HfCo₂, FeGe, FeSi and Cr₃Si lay about 0.1 to 0.2 eV per atom above measured ones, but those of Pt's alloys with Cr or Fe (CrPt₃, FePt, FePt₃ and Fe₃Pt) lay about as far below.", "r²SCAN can give a metal moments that are too large, or that the real one lacks, and can choose the wrong order."], "structure": {"cell": {"a": 4.268, "c": 6.345}, "sites": [["Ti", "2g", 0, 0.5, 0.2612], ["Mn", "1a", 0, 0, 0], ["Fe", "1c", 0.5, 0.5, 0.5], ["Pt", "1b", 0.5, 0.5, 0], ["Pt", "1d", 0, 0, 0.5], ["Ga", "2g", 0, 0.5, 0.7441]], "relaxed_in": "r²SCAN", "before_relaxation": {"source": "a calculated one from the Open Quantum Materials Database", "space_group": "P-4m2", "cell": {"a": 4.291, "c": 6.07}, "sites": [["Ti", "2g", 0, 0.5, 0.2503], ["Mn", "1a", 0, 0, 0], ["Fe", "1c", 0.5, 0.5, 0.5], ["Pt", "1b", 0.5, 0.5, 0], ["Pt", "1d", 0, 0, 0.5], ["Ga", "2g", 0, 0.5, 0.7495]]}}, "values": {"formation_energy_eV_per_atom": -0.61, "energy_above_hull_meV_per_atom": 88, "cohesive_energy_eV_per_atom": 4.9, "band_gap_eV": 0.0, "states_at_fermi_level_per_eV_per_atom": 0.6, "unenhanced_sommerfeld_coefficient_mJ_per_K2_per_mol_of_atoms": 1.43, "density_g_per_cm3": 10.58, "volume_Å3_per_atom": 14.45, "magnetic_order": "ferrimagnetic", "kind_of_order_is_decided_in_this_method": true, "net_moment_μB_per_formula_unit": 1.87, "formation_energy_with_spin_orbit_eV_per_atom": -0.606, "band_gap_with_spin_orbit_eV": 0.0, "states_at_fermi_level_with_spin_orbit_per_eV_per_atom": 0.61, "dimensions_of_bonding": 3, "is_polar": false, "nearest_neighbours_Å": {"Ti–Fe": 2.62, "Ti–Pt": 2.62, "Fe–Ga": 2.64, "Pt–Ga": 2.64, "Mn–Ga": 2.68}, "neighbours": {"Ti": "2 Fe at 2.62 Å, 4 Pt (2 at 2.62 and 2 at 2.70 Å), 2 Mn at 2.70 Å and 5 Ga (4 at 3.02 and 1 at 3.06 Å)", "Mn": "4 Ga at 2.68 Å, 4 Ti at 2.70 Å and 4 Pt at 3.02 Å", "Fe": "4 Ti at 2.62 Å, 4 Ga at 2.64 Å and 4 Pt at 3.02 Å", "Pt1": "4 Ga at 2.68 Å, 4 Ti at 2.70 Å and 4 Mn at 3.02 Å", "Pt2": "4 Ti at 2.62 Å, 4 Ga at 2.64 Å and 4 Fe at 3.02 Å", "Ga": "2 Fe at 2.64 Å, 4 Pt (2 at 2.64 and 2 at 2.68 Å), 2 Mn at 2.68 Å and 5 Ti (4 at 3.02 and 1 at 3.06 Å)"}, "lowest_mixture_of_other_formulas": [{"formula": "TiPtGa", "space_group": "P-62c", "share_of_atoms": 0.625, "formation_energy_eV_per_atom": -0.909, "structure_is_by_analogy": true}, {"formula": "Mn3Pt", "space_group": "I4/mmm", "share_of_atoms": 0.167, "formation_energy_eV_per_atom": -0.479, "structure_is_by_analogy": true}, {"formula": "Ti2Fe3Ga", "space_group": "P6_3/mmc", "share_of_atoms": 0.125, "formation_energy_eV_per_atom": -0.316, "structure_is_by_analogy": true}, {"formula": "Fe3Ga", "space_group": "Pm-3m", "share_of_atoms": 0.083, "formation_energy_eV_per_atom": -0.126, "structure_is_from": "the Materials Project"}], "energy_above_that_mixture_meV_per_atom": 88}, "notes_on_the_results": {"notes": ["The formation energy is relative to ω-Ti (lower in r²SCAN than its usual form), antiferromagnetic δ-Mn (lower in r²SCAN than its usual form), ferromagnetic bcc Fe, fcc Pt and α-Ga."]}, "run_times": {"relaxation_and_ground_state": ["The learned potential PET-OMat, first guess at the structure, which DFT may not use (8 atoms): 10 s on 4 vCPUs (AMD EPYC).", "r²SCAN single point, 5 runs (8 atoms, spin-polarised): from 24 s (96 k-points) to 73 s (392 k-points, light settings) on 4 vCPUs (AMD EPYC), summing to 4.6 min.", "r²SCAN relaxation, 5 runs (spin-polarised): from 17 s (8 atoms, 360 k-points, 6 steps) to 51 s (16 atoms, 180 k-points, 5 steps) on 16 vCPUs (AMD EPYC), summing to 2.8 min.", "r²SCAN single point, 8 runs (8 atoms, spin-polarised): from 19 s (392 k-points, light settings) to 58 s (720 k-points) on 4 vCPUs (AMD EPYC), summing to 4.0 min.", "r²SCAN single point, 10 runs (spin-polarised): from 17 s (16 atoms, 200 k-points, light settings) to 43 s (16 atoms, 360 k-points) on 16 vCPUs (AMD EPYC), summing to 4.3 min.", "r²SCAN single point with band energies (8 atoms, 720 k-points, bands at 186 k-points, spin-polarised): 21 s on 16 vCPUs (AMD EPYC).", "r²SCAN single point with density of states (8 atoms, 245 k-points, 1,960-point k-mesh for the density of states, spin-polarised): 16 s on 16 vCPUs (AMD EPYC).", "r²SCAN+SOC single point with density of states (8 atoms, 245 k-points, 1,960-point k-mesh for the density of states): 40 s on 16 vCPUs (AMD EPYC).", "Together these used 2.8 vCPU-hours."]}}